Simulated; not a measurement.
{"material": "amorphous SiO₂/largely crystalline HfO₂ with an oxide layer of 75% Sn and 25% Na", "family": "dipole layers between amorphous silica and largely crystalline hafnia", "design": {"dopant": "Na", "codopant": "Sn", "share": 75}, "added_cations_1e14_per_cm2": {"Na": 1.81, "Sn": 5.44}, "method": "Learned potentials made this structure. NEP89 quenched the two films, and PET-MAD relaxed them, and then, with every mass set to 25 u, melted the middle of the stack at 5000 K, held it at 3200 K for 4.5 ps, cooled it to 1400 K in 9 ps and then to 100 K, and relaxed it. r²SCAN at 500 eV (PAW, Γ point, dipole correction) then relaxed it for up to 12 steps, towards 0.12 eV/Å. Atoms tagged 0 stayed where the potentials put them, and those tagged 2 moved as one body. The undoped stacks' and crystalline oxides' values were calculated beforehand in the DFT code, with the same PAW files. A threshold shift is the vacuum step of a blank, which is the same stack with a layer of HfO₂, less this stack's.", "check_against_measurements": "This method missed its check: for six elements, differences between mean shifts were 0.32 V off, where 0.25 was allowed and predicting no change gives 0.44. That supports a large change's direction, and not its size. The other quantities are unchecked. No measured shift was compared for Na. No measured shift was compared for Sn.", "limits": "There is no silicon channel, gate metal or fixed charge, and the layer was put at the interface by hand. The potentials have no explicit long-range electrostatics. PET-MAD's energies favour large dipoles more than r²SCAN's do, so it probably exaggerates differences between layers. The slab's free faces can set its gap. The melt's height is fixed by an assumed volume for each oxide, which the added thickness mostly repeats.", "note": "This is one small glass. Its step scatters from glass to glass by 0.6 to 1.2 V, depending on the layer, so only the mean of many is a prediction. A state's shares are as the DFT code divides it among the atoms, and another division would give other shares.", "zero_of_the_shifts": "The blank only adds HfO₂ to HfO₂, which should shift nothing, yet its vacuum step lies 0.26 ± 0.05 V from that of the stack with no layer, for an unknown cause. So the zero of these shifts is unsure by about that much, and those from the blank were mostly more negative than the measured ones.", "threshold_shift_of_all_cells_V": {"mean": -0.454, "standard_error": 0.077, "cells": 123, "mean_from_the_stack_with_no_layer": -0.196}, "r2SCAN": {"vacuum_step_hafnia_less_silica_eV": -0.36, "slab_gap_eV": 3.582, "highest_filled_state_shares": {"O": 0.94, "Si": 0.0, "Hf": 0.05, "Sn": 0.01, "Na": 0.0}, "lowest_empty_state_shares": {"O": 0.59, "Si": 0.03, "Hf": 0.07, "Sn": 0.29, "Na": 0.01}, "threshold_shift_V": -1.101, "largest_force_left_eV_per_angstrom": 0.131, "dopants": {"Na": {"effective_coordination_number": 4.38, "oxygen_bond_angstrom": 2.382, "share_of_its_oxygens_on_Si": 0.78, "share_of_its_oxygens_on_Hf": 0.33}, "Sn": {"effective_coordination_number": 5.27, "oxygen_bond_angstrom": 2.035, "share_of_its_oxygens_on_Si": 0.22, "share_of_its_oxygens_on_Hf": 0.74}}, "Si_O_Si_bridges": 43, "oxygens_on_one_Si": 10, "O_O_bonds": 0}, "structure_from_the_learned_potentials": {"cell_angstrom": [10.5, 10.5, 29.0], "elements": "O Si O O O O O O O O O O O Si Si Si O O Si Si O O O O Si Si O Si Si O Si O Si O O O O Si O Si Si O O O Si O O O O O Si O O O O O O O Si O Si O Si O O Si Si Si Si O O O Hf O O Hf Hf O O O O O O O O O O O O Hf O O O Hf O Hf O O O O O O Hf O Hf O O Hf Hf Hf O O Hf O O O Hf Hf O O O O Hf O Hf Hf O Hf O Hf O Hf O O Hf Hf O O O Hf O O O Hf O O Sn Sn O Na O Sn O Na O Sn O O O O Sn O O Sn O", "tags": "011001110001000011001101111100011001001110000010100101100001111000110011111211222221112122211112112122211122112122221122112121221122211222111212111111111111111111111", "positions_angstrom": [[9.02, 7.674, 6.242], [8.591, 8.02, 12.429], [3.462, 6.269, 10.747], [6.569, 7.898, 8.852], [5.704, 0.952, 7.894], [3.391, 9.46, 12.894], [8.159, 6.528, 12.891], [2.641, 1.908, 9.591], [7.184, 9.766, 6.305], [5.627, 4.313, 5.676], [6.888, 3.154, 7.561], [0.564, 2.391, 10.865], [9.786, 10.264, 6.202], [10.114, 6.482, 6.58], [3.222, 9.884, 6.523], [6.782, 3.162, 5.933], [10.238, 8.119, 12.484], [2.405, 3.253, 17.32], [4.653, 4.762, 6.942], [9.652, 3.538, 6.217], [5.926, 6.117, 10.659], [1.016, 6.872, 10.721], [3.261, 10.345, 8.075], [5.943, 2.409, 9.944], [4.725, 6.116, 11.719], [2.141, 6.082, 9.871], [1.956, 10.03, 10.511], [0.845, 6.934, 12.36], [9.175, 4.836, 8.839], [6.327, 1.685, 5.442], [5.993, 0.391, 6.37], [6.917, 10.36, 10.022], [2.445, 0.024, 12.071], [0.166, 2.249, 6.075], [3.303, 5.57, 6.518], [0.378, 5.517, 12.832], [5.41, 5.811, 7.908], [2.508, 6.942, 6.935], [3.634, 1.093, 11.869], [3.503, 3.894, 13.332], [7.584, 8.983, 9.532], [2.224, 7.022, 8.527], [3.272, 8.268, 6.442], [9.987, 6.098, 8.172], [8.67, 9.215, 6.733], [1.891, 0.118, 5.901], [8.336, 8.302, 10.8], [4.352, 3.371, 7.779], [6.566, 1.287, 12.257], [10.084, 5.055, 5.77], [0.534, 0.724, 6.605], [9.594, 4.353, 10.299], [1.067, 7.062, 6.223], [1.162, 0.388, 12.952], [4.708, 4.833, 12.691], [8.748, 9.251, 8.354], [8.274, 3.358, 5.361], [9.363, 3.619, 7.8], [5.638, 2.512, 8.367], [2.629, 3.539, 11.981], [6.96, 1.35, 10.717], [4.818, 7.328, 12.806], [9.568, 2.935, 11.114], [4.597, 10.316, 5.802], [0.81, 0.624, 8.234], [6.348, 6.304, 9.108], [2.002, 3.081, 10.554], [3.548, 8.014, 13.6], [2.168, 0.381, 9.124], [7.698, 5.417, 9.103], [7.921, 9.138, 13.333], [1.91, 4.483, 9.656], [7.141, 7.69, 17.763], [1.682, 1.118, 18.588], [7.101, 8.677, 19.834], [1.96, 0.693, 23.206], [3.608, 2.121, 18.432], [0.296, 6.119, 19.993], [3.709, 7.092, 23.638], [3.709, 9.899, 23.579], [7.208, 9.901, 23.586], [7.211, 1.842, 23.637], [3.71, 4.65, 23.584], [6.952, 0.732, 19.638], [7.256, 3.907, 19.924], [2.183, 7.282, 13.172], [8.949, 4.696, 21.63], [5.457, 10.388, 14.86], [8.958, 7.418, 21.823], [8.958, 0.696, 23.209], [5.458, 9.944, 21.625], [5.588, 6.233, 18.146], [2.668, 8.978, 17.717], [5.337, 10.043, 19.446], [0.177, 9.212, 19.838], [1.96, 5.944, 23.211], [5.394, 3.214, 18.244], [3.828, 8.066, 15.178], [8.948, 9.945, 21.625], [4.248, 2.678, 14.072], [7.207, 4.652, 23.592], [5.458, 4.696, 21.629], [5.46, 0.694, 23.21], [8.484, 1.888, 10.502], [7.274, 2.314, 18.451], [3.764, 8.652, 19.98], [3.709, 1.84, 23.636], [0.21, 3.28, 22.111], [8.64, 2.691, 15.708], [1.81, 5.042, 19.484], [1.957, 4.692, 21.628], [8.778, 3.514, 17.754], [3.711, 8.53, 22.108], [1.96, 2.165, 21.819], [5.46, 7.417, 21.825], [1.957, 9.94, 21.623], [2.065, 9.899, 19.486], [9.259, 4.956, 19.384], [0.207, 9.9, 23.576], [0.21, 7.092, 23.636], [3.584, 3.532, 19.965], [9.279, 1.293, 18.856], [0.21, 8.529, 22.107], [10.322, 9.224, 15.389], [7.209, 3.285, 22.113], [8.8, 9.974, 19.428], [7.211, 7.094, 23.639], [3.71, 3.281, 22.11], [0.337, 3.398, 19.992], [9.16, 4.924, 13.635], [0.211, 1.841, 23.635], [8.958, 5.946, 23.214], [5.462, 2.168, 21.825], [4.73, 0.644, 17.649], [5.298, 4.753, 19.525], [5.46, 5.945, 23.214], [8.96, 2.169, 21.822], [0.208, 4.65, 23.582], [0.428, 4.585, 17.928], [0.625, 0.409, 14.915], [2.44, 6.002, 17.477], [1.959, 7.414, 21.821], [3.611, 6.03, 19.767], [7.209, 8.534, 22.111], [8.301, 9.429, 17.55], [3.744, 0.714, 19.953], [4.034, 9.836, 16.213], [4.976, 1.018, 13.354], [2.715, 4.705, 14.495], [6.301, 6.232, 14.476], [7.368, 7.785, 15.797], [8.337, 9.48, 15.291], [8.366, 6.396, 18.511], [0.024, 8.775, 9.992], [7.198, 1.764, 16.608], [0.267, 2.472, 18.135], [8.901, 0.871, 14.758], [2.482, 0.342, 15.546], [7.696, 4.148, 14.77], [0.121, 2.004, 16.201], [1.579, 4.693, 16.139], [10.272, 4.512, 15.288], [9.215, 3.224, 12.64], [3.781, 7.324, 18.218], [5.262, 8.725, 17.698]]}, "structure_after_r2SCAN": {"cell_angstrom": [10.5, 10.5, 29.0], "elements": "O Si O O O O O O O O O O O Si Si Si O O Si Si O O O O Si Si O Si Si O Si O Si O O O O Si O Si Si O O O Si O O O O O Si O O O O O O O Si O Si O Si O O Si Si Si Si O O O Hf O O Hf Hf O O O O O O O O O O O O Hf O O O Hf O Hf O O O O O O Hf O Hf O O Hf Hf Hf O O Hf O O O Hf Hf O O O O Hf O Hf Hf O Hf O Hf O Hf O O Hf Hf O O O Hf O O O Hf O O Sn Sn O Na O Sn O Na O Sn O O O O Sn O O Sn O", "tags": "011001110001000011001101111100011001001110000010100101100001111000110011111211222221112122211112112122211122112122221122112121221122211222111212111111111111111111111", "positions_angstrom": [[9.02, 7.674, 6.242], [8.573, 7.894, 12.33], [3.464, 6.071, 10.607], [6.569, 7.898, 8.852], [5.704, 0.952, 7.894], [2.64, 9.109, 12.898], [7.983, 6.429, 12.641], [2.713, 1.87, 9.572], [7.184, 9.766, 6.305], [5.627, 4.313, 5.676], [6.888, 3.154, 7.561], [0.552, 2.334, 10.698], [9.786, 10.264, 6.202], [10.114, 6.482, 6.58], [3.222, 9.884, 6.523], [6.782, 3.162, 5.933], [10.208, 7.835, 12.551], [2.007, 3.264, 17.325], [4.653, 4.762, 6.942], [9.652, 3.538, 6.217], [5.904, 6.094, 10.651], [1.032, 6.834, 10.671], [3.261, 10.345, 8.075], [5.94, 2.391, 9.943], [4.656, 6.089, 11.661], [2.106, 6.011, 9.802], [1.857, 9.996, 10.448], [0.775, 6.639, 12.282], [9.175, 4.836, 8.839], [6.327, 1.685, 5.442], [5.993, 0.391, 6.37], [6.867, 10.306, 10.025], [2.28, -0.093, 12.033], [0.166, 2.249, 6.075], [3.303, 5.57, 6.518], [0.23, 5.182, 12.436], [5.41, 5.811, 7.908], [2.508, 6.942, 6.935], [3.674, 0.693, 11.885], [3.434, 3.781, 13.256], [7.593, 8.97, 9.522], [2.224, 7.022, 8.527], [3.272, 8.268, 6.442], [9.987, 6.098, 8.172], [8.67, 9.215, 6.733], [1.891, 0.118, 5.901], [8.432, 8.279, 10.72], [4.352, 3.371, 7.779], [6.612, 1.282, 12.235], [10.084, 5.055, 5.77], [0.534, 0.724, 6.605], [9.495, 4.272, 10.295], [1.067, 7.062, 6.223], [1.026, 0.569, 12.788], [4.574, 4.88, 12.736], [8.748, 9.251, 8.354], [8.274, 3.358, 5.361], [9.363, 3.619, 7.8], [5.638, 2.512, 8.367], [2.694, 3.393, 11.845], [6.964, 1.308, 10.679], [4.619, 7.396, 12.628], [9.56, 2.816, 11.05], [4.597, 10.316, 5.802], [0.81, 0.624, 8.234], [6.348, 6.304, 9.108], [1.98, 3.042, 10.448], [3.28, 7.778, 13.508], [2.168, 0.381, 9.124], [7.698, 5.417, 9.103], [7.934, 9.035, 13.222], [1.819, 4.429, 9.544], [6.814, 7.461, 17.465], [1.339, 0.897, 18.162], [6.793, 8.486, 19.472], [1.631, 0.424, 22.838], [3.289, 1.899, 18.1], [-0.039, 5.849, 19.682], [3.38, 6.823, 23.27], [3.38, 9.63, 23.21], [6.879, 9.632, 23.218], [6.882, 1.573, 23.268], [3.38, 4.38, 23.216], [6.656, 0.544, 19.266], [6.899, 3.579, 19.545], [2.123, 6.71, 13.156], [8.62, 4.427, 21.262], [5.208, 10.046, 14.587], [8.629, 7.148, 21.454], [8.63, 0.426, 22.84], [5.129, 9.675, 21.257], [5.218, 6.023, 17.721], [2.391, 8.828, 17.371], [5.041, 9.83, 19.134], [-0.155, 9.018, 19.463], [1.631, 5.674, 22.842], [5.027, 3.061, 17.802], [3.599, 7.839, 15.075], [8.619, 9.675, 21.256], [4.3, 2.617, 13.941], [6.878, 4.382, 23.224], [5.129, 4.426, 21.261], [5.132, 0.425, 22.842], [8.486, 1.788, 10.389], [6.855, 2.084, 17.978], [3.431, 8.42, 19.613], [3.38, 1.571, 23.268], [-0.119, 3.011, 21.742], [8.331, 2.55, 15.335], [1.496, 4.78, 19.112], [1.628, 4.422, 21.26], [8.384, 3.281, 17.332], [3.382, 8.26, 21.739], [1.631, 1.896, 21.451], [5.13, 7.148, 21.457], [1.628, 9.671, 21.255], [1.724, 9.695, 19.12], [8.924, 4.722, 19.074], [-0.122, 9.63, 23.208], [-0.119, 6.823, 23.268], [3.329, 3.274, 19.633], [8.958, 1.063, 18.325], [-0.119, 8.26, 21.738], [10.374, 9.154, 15.238], [6.88, 3.016, 21.745], [8.486, 9.818, 19.108], [6.882, 6.824, 23.271], [3.381, 3.011, 21.742], [0.005, 3.124, 19.634], [8.982, 4.831, 13.352], [-0.118, 1.571, 23.267], [8.629, 5.677, 22.845], [5.133, 1.898, 21.456], [4.568, 0.492, 17.368], [4.988, 4.534, 19.148], [5.131, 5.676, 22.846], [8.63, 1.899, 21.454], [-0.121, 4.381, 23.213], [-0.034, 4.452, 17.612], [0.509, 0.426, 14.721], [2.006, 5.92, 17.158], [1.63, 7.145, 21.453], [3.287, 5.781, 19.38], [6.88, 8.265, 21.742], [8.042, 9.188, 17.25], [3.39, 0.493, 19.583], [3.798, 9.677, 15.974], [5.024, 0.952, 13.303], [2.466, 4.318, 14.412], [6.131, 5.965, 14.338], [7.326, 7.486, 15.553], [8.378, 9.207, 15.18], [7.854, 6.12, 18.371], [0.061, 8.666, 9.846], [6.793, 1.656, 16.079], [-0.056, 2.304, 17.777], [8.82, 0.652, 14.706], [2.37, 0.421, 15.418], [7.45, 3.994, 14.352], [0.007, 2.225, 15.751], [1.196, 4.552, 15.906], [9.974, 4.852, 15.022], [9.226, 2.966, 12.604], [3.448, 7.124, 17.854], [4.985, 8.537, 17.401]]}, "run_times": ["melt and quench of 2 cells with the learned potential PET-MAD, 64 runs (165 atoms): 2,116 to 9,102 s each on 4 vCPUs (AMD EPYC, Intel Xeon).", "r²SCAN relaxation, 128 runs (165 atoms): 138 to 1,027 s each on 16 vCPUs (AMD EPYC, Intel Xeon).", "HSE06 single point, 4 runs (165 atoms): 750 to 912 s each on 16 vCPUs (Intel Xeon)."]}